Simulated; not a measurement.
{"molecule": "dioxane", "what": "How 1,4-dioxane ionises, takes up an electron and breaks into ions, in the gas", "formula": "C4H8O2", "smiles": "C1COCCO1", "about": "Each species is calculated as one molecule in vacuum, in its lowest form found. Molecules are chosen to fill series, and some have never been made.", "series": ["The ions of ethers, in the gas", "Ions by the loss of H from ethers, in the gas"], "method": {"program": "PySCF 2.15.1, with density fitting. Our own code converges most of its orbitals, by direct minimisation, moves the atoms, and does some of its sums in a faster order.", "structures": "Relaxed in ωB97X-D3(BJ) and def2-TZVP (def2-SVP on C and H past 12 atoms), with core potentials beyond Kr, and with diffuse s and p functions for an anion. Differences of its forces gave the harmonic vibrations. Hirshfeld's charges and spins rest on spherical, spin-restricted Hartree–Fock atoms in their ground configurations, with fractional fillings.", "search": "A neutral's shapes, conformers and spins were searched with the learned potential OrbMol-v2, and then with DFT. Each ion was relaxed in its likely spins, first in def2-SVP, from the neutral's structure, from forms that the potential proposed and, with up to 8 atoms, from stretched and bent ones. It's the lowest form that any start reached, even if its bonds changed. Other isomers weren't searched for, and may lie lower.", "energies": "Differences of single points on those structures, with all electrons and scalar relativity (X2C), in x2c-TZVPPall with diffuse s, p and d functions (on H, x2c-TZVPall with a diffuse s). Each electronic state is the lowest found in ωB97X-D3(BJ), and the other methods start from it. Open shells are unrestricted, and so is a singlet where that was found to lower it. The main method is ωB97M-V, whose VV10 term is added after convergence, and B2GP-PLYP is a double hybrid. Each species has the spin that is lowest in ωB97M-V, unless all three other functionals put another lower. PBE0, and r²SCAN more so, tend to spread a hole or an extra electron too widely, which makes such ions too stable. An anion counts only if it holds its electron, in ωB97M-V and at its own structure, since the energy of one that doesn't depends on the basis.", "CCSD(T)": "On BHandHLYP's determinant of the same state, in x2c-QZVPPall with diffuse s to f functions (on H, x2c-TZVPPall with diffuse s and p). The empty orbitals are cut to the natural ones with fillings over about 10⁻⁴, and MP2 adds the rest. The valence is correlated, with the outer core of groups 1 to 12 and the filled d shell of groups 13 and 14. It isn't extrapolated to a complete basis.", "shared_terms": "Every method's value includes the same spin–orbit shift, from two-component X2C with Boettger's screening, in a split-valence basis, with 30% exact and 70% non-collinear Slater exchange, whose spin part is scaled where a transition metal's spin would otherwise change. In tests that scaling itself lowered a state by up to 0.14 eV (2% of an ionisation energy), and which states had it isn't recorded. The shift can also miss much of a degenerate level's lowering, which matters most in small radicals of heavy metals. Adiabatic values and thresholds are for 0 K, with the same unscaled zero-point energies. Vertical ones have none. An affinity is positive where the anion lies below the neutral."}, "checks_against_measurements": ["On 58 measured vertical ionisation energies of main-group molecules (all closed-shell, and mostly halides, hydrides and organics), ωB97M-V is off by a mean of 0.14 eV (1.3%), which passes the limit of 3% that was set beforehand, as do its trends. Its mean signed error is -0.7%, and its largest is 0.64 eV. Its differences between related molecules are 8% off, and 123 of the 123 that are clearly not zero have the right sign. The other methods' mean errors are PBE0-D3(BJ) 2.6% on 58, r²SCAN-D4 3.9% on 58, B2GP-PLYP-D3(BJ) 1.5% on 58, CCSD(T) 0.8% on 57.", "On 34 measured adiabatic ionisation energies of main-group molecules (mostly small hydrides, halides and alkyls, and none of Ga, In, Sn or Zn), ωB97M-V is off by a mean of 0.16 eV (1.6%), which passes the limit of 3% that was set beforehand, as do its trends. Its mean signed error is -1.5%, and its largest is 0.49 eV. Its differences between related molecules are 6% off, and 62 of the 63 that are clearly not zero have the right sign. The other methods' mean errors are PBE0-D3(BJ) 2.0% on 52, r²SCAN-D4 2.6% on 52, B2GP-PLYP-D3(BJ) 1.4% on 52, CCSD(T) 0.7% on 52. Cases that ωB97M-V was probably fitted to don't count for it.", "On 16 measured thresholds of dissociative ionisation (of halomethanes, three hydrides and three carbonyls), ωB97M-V is off by a mean of 0.25 eV (2.1%), which passes the limit of 3% that was set beforehand, as do its trends. Its mean signed error is -2.1%, and its largest is 0.86 eV. Its differences between related molecules are 8% off, and 20 of the 21 that are clearly not zero have the right sign. The other methods' mean errors are PBE0-D3(BJ) 0.8% on 16, r²SCAN-D4 2.1% on 16, B2GP-PLYP-D3(BJ) 4.0% on 16, CCSD(T) 1.0% on 14.", "Vertical affinities and the other thresholds have no check of their own."], "check_of_the_search": "120 of these molecules, of up to 25 atoms, were drawn at random and calculated again from other starts, with twice the search. Of 63 main-group ones, 59 kept their ionisation energies and adiabatic affinity within 0.05 eV (about 0.5% of an ionisation energy), and in 1 a value changed by over 0.2 eV or only one search found the ion. Of 57 with a transition metal, 54 kept their ionisation energies and adiabatic affinity within 0.05 eV (about 0.5% of an ionisation energy), and in none a value changed by over 0.2 eV or only one search found the ion.", "check_in_a_second_code": "Psi4 1.11 repeated ωB97M-V's single points for 56 small molecules drawn at random, from its own first guess and with no search for the electronic state. Of 99 adiabatic ionisation energies and affinities, 88 agree within 0.02 eV (about 0.2% of an ionisation energy, or 1% of an affinity), and 9 differ by over 0.1 eV. In 8 of those Psi4's total energies are the higher, as they would be if it stopped in a higher state. The median difference is 0.3 meV. ", "ionisation": {"vertical_ionisation_energy": {"eV": {"ωB97M-V": 9.32, "PBE0-D3(BJ)": 9.05, "r²SCAN-D4": 8.78, "B2GP-PLYP-D3(BJ)": 9.2, "CCSD(T)": 9.43}, "agreement": "They agree on its sign, and span 0.65 eV (7% of ωB97M-V's).", "of_which_eV": {"spin–orbit": 0.0}}, "adiabatic_ionisation_energy": {"eV": {"ωB97M-V": 8.91, "PBE0-D3(BJ)": 8.7, "r²SCAN-D4": 8.5, "B2GP-PLYP-D3(BJ)": 8.83, "CCSD(T)": 9.04}, "agreement": "They agree on its sign, and span 0.54 eV (6% of ωB97M-V's).", "of_which_eV": {"zero-point": -0.04, "spin–orbit": 0.0}}, "the_ion's_relaxation_from_the_neutral's_structure_in_ωB97M-V_eV": -0.37, "the_orbital_that_is_emptied_in_ωB97M-V": {"percent_on": {"O 2p": 64, "C 2p": 20, "H 1s": 12}, "rms_radius_Å": 1.8, "without_that_electron_it_is_a": "doublet"}}, "attachment": {"notes": ["At the neutral's structure, dioxane⁻ isn't bound in these calculations, so no vertical affinity is given.", "No form of dioxane⁻ was found that holds its electron and lies less than 1 eV above dioxane, in ωB97X-D3(BJ) and without zero-point energy."]}, "breaking": {"a_threshold_is": "The least energy that an electron has to bring, for two parts at rest in their lowest forms. An ion can appear later than that, since no barrier or rate of breaking is calculated, and attachment happens only at the molecule's resonances, which aren't calculated either. A negative threshold means that the step gives out energy. To break a bond into neutrals or an ion pair, an electron usually has to excite the molecule first, which can take several eV more than the energy given. Only the breaks that are listed were calculated, and another, such as one within a ligand or the loss of H2 or HX, may need less.", "breaks": [{"parts": [{"species": "C4H7O2 (SMILES [CH]1COCCO1)", "spins": {"C4H7O2 (SMILES [CH]1COCCO1)": "doublet", "C4H7O2⁺ (from the SMILES [CH]1COCCO1)": "singlet", "C4H7O2⁻ (from the SMILES [CH]1COCCO1)": "singlet"}, "in_ωB97M-V_eV": {"adiabatic ionisation energy": 6.36, "adiabatic electron affinity": 0.33}}, {"species": "H", "name": "hydrogen atom", "spins": {"H": "doublet", "H⁺": "singlet", "H⁻": "singlet"}, "in_ωB97M-V_eV": {"adiabatic ionisation energy": 13.45, "adiabatic electron affinity": 0.76}}], "thresholds": [{"bond dissociation energy at 0 K": "dioxane → C4H7O2 (SMILES [CH]1COCCO1) + H", "eV": {"ωB97M-V": 4.08, "PBE0-D3(BJ)": 3.92, "r²SCAN-D4": 3.87, "B2GP-PLYP-D3(BJ)": 4.01, "CCSD(T)": 4.12}, "agreement": "They agree on its sign, and span 0.25 eV (6% of ωB97M-V's).", "of_which_eV": {"zero-point": -0.38, "spin–orbit": 0.0}}, {"dissociative ionisation": "e⁻ + dioxane → C4H7O2⁺ (from the SMILES [CH]1COCCO1) + H + 2 e⁻", "eV": {"ωB97M-V": 10.44, "PBE0-D3(BJ)": 10.38, "r²SCAN-D4": 10.37, "B2GP-PLYP-D3(BJ)": 10.41, "CCSD(T)": 10.55}, "agreement": "They agree on its sign, and span 0.18 eV (2% of ωB97M-V's).", "of_which_eV": {"zero-point": -0.34, "spin–orbit": 0.0}, "dissociation_energy_of_dioxane⁺_into_these_in_ωB97M-V_eV": 1.53}, {"dissociative ionisation": "e⁻ + dioxane → C4H7O2 (SMILES [CH]1COCCO1) + H⁺ + 2 e⁻", "eV": {"ωB97M-V": 17.54, "PBE0-D3(BJ)": 17.55, "r²SCAN-D4": 17.48, "B2GP-PLYP-D3(BJ)": 17.59, "CCSD(T)": 17.72}, "agreement": "They agree on its sign, and span 0.24 eV (1% of ωB97M-V's).", "of_which_eV": {"zero-point": -0.38, "spin–orbit": 0.0}, "dissociation_energy_of_dioxane⁺_into_these_in_ωB97M-V_eV": 8.62}, {"dissociative attachment": "e⁻ + dioxane → C4H7O2⁻ (from the SMILES [CH]1COCCO1) + H", "eV": {"ωB97M-V": 3.75, "PBE0-D3(BJ)": 3.77, "r²SCAN-D4": 3.67, "B2GP-PLYP-D3(BJ)": 3.76, "CCSD(T)": 3.75}, "agreement": "They agree on its sign, and span 0.10 eV (3% of ωB97M-V's).", "of_which_eV": {"zero-point": -0.46, "spin–orbit": 0.0}}, {"dissociative attachment": "e⁻ + dioxane → C4H7O2 (SMILES [CH]1COCCO1) + H⁻", "eV": {"ωB97M-V": 3.32, "PBE0-D3(BJ)": 3.33, "r²SCAN-D4": 3.19, "B2GP-PLYP-D3(BJ)": 3.51, "CCSD(T)": 3.4}, "agreement": "They agree on its sign, and span 0.32 eV (10% of ωB97M-V's).", "of_which_eV": {"zero-point": -0.38, "spin–orbit": 0.0}}, {"ion pair": "e⁻ + dioxane → C4H7O2⁺ (from the SMILES [CH]1COCCO1) + H⁻ + e⁻", "eV": {"ωB97M-V": 9.68, "PBE0-D3(BJ)": 9.8, "r²SCAN-D4": 9.69, "B2GP-PLYP-D3(BJ)": 9.9, "CCSD(T)": 9.83}, "agreement": "They agree on its sign, and span 0.22 eV (2% of ωB97M-V's).", "of_which_eV": {"zero-point": -0.34, "spin–orbit": 0.0}}]}], "notes": ["In ωB97M-V the lowest dissociative ionisation here is e⁻ + dioxane → C4H7O2⁺ (from the SMILES [CH]1COCCO1) + H + 2 e⁻, at 10.44 eV. It's the lowest in the other methods too.", "In ωB97M-V the lowest dissociative attachment here is e⁻ + dioxane → C4H7O2 (SMILES [CH]1COCCO1) + H⁻, at 3.32 eV. It's the lowest in the other methods too."]}, "structures": [{"species": "dioxane", "spin": "singlet", "starts_relaxed": {"by the learned potential": 16, "by DFT": 1}, "in_ωB97X-D3(BJ)": {"parts": [{"part": "CH2", "count": 2, "distances_Å": {"C–H": [1.101, 1.108]}, "Hirshfeld_charge_e": 0.09}, {"part": "CH2", "count": 2, "distances_Å": {"C–C": 1.521, "C–H": [1.101, 1.108]}, "Hirshfeld_charge_e": 0.09}, {"part": "O", "count": 2, "distances_Å": {"C–O": [1.42, 1.42]}, "Hirshfeld_charge_e": -0.19}], "zero_point_energy_eV": 3.369, "atoms_Å": "C 0.000 0.000 0.000; C -0.559 -1.409 0.125; O -1.864 -1.482 -0.430; C -2.724 -0.543 0.199; C -2.165 0.866 0.074; O -0.860 0.938 0.630; H 0.121 0.259 -1.070; H 0.980 0.078 0.495; H -0.587 -1.705 1.192; H 0.066 -2.129 -0.425; H -3.704 -0.621 -0.296; H -2.845 -0.802 1.270; H -2.137 1.162 -0.993; H -2.790 1.586 0.625"}}, {"species": "dioxane⁺", "spin": "doublet", "⟨S²⟩_in_ωB97M-V": 0.75, "starts_relaxed": {"by the learned potential": 20, "by DFT": 2}, "in_ωB97X-D3(BJ)": {"parts": [{"part": "CH2", "count": 2, "distances_Å": {"C–H": [1.099, 1.101]}, "Hirshfeld_charge_e": 0.26, "Hirshfeld_spin": 0.11}, {"part": "CH2", "count": 2, "distances_Å": {"C–C": 1.602, "C–H": [1.099, 1.101]}, "Hirshfeld_charge_e": 0.26, "Hirshfeld_spin": 0.11}, {"part": "O", "count": 2, "distances_Å": {"C–O": [1.385, 1.386]}, "Hirshfeld_charge_e": -0.03, "Hirshfeld_spin": 0.28}], "zero_point_energy_eV": 3.332, "atoms_Å": "C 0.000 0.000 0.000; C -0.584 -1.484 0.153; O -1.841 -1.437 -0.428; C -2.753 -0.624 0.223; C -2.169 0.862 0.071; O -0.913 0.814 0.652; H 0.083 0.226 -1.074; H 0.966 0.053 0.522; H -0.618 -1.729 1.226; H 0.052 -2.172 -0.421; H -3.719 -0.675 -0.299; H -2.836 -0.848 1.298; H -2.135 1.105 -1.002; H -2.805 1.549 0.645"}}], "run_times": ["search over shapes, conformers and spins, with the learned potential OrbMol-v2, 2 runs (13 to 14 atoms): 22 to 24 s each on 4 vCPUs (AMD EPYC).", "ωB97X-D3(BJ) relaxations of a neutral species, with its vibrations, and its single points in four functionals and with spin–orbit coupling, and its ions at that structure, its Hartree–Fock orbitals and its dipole in small fields, in PySCF, 3 runs (1 to 14 atoms): 6 to 541 s each on 4 vCPUs (AMD EPYC).", "CCSD(T) in a quadruple-zeta basis, in PySCF, 8 runs (13 to 14 atoms): 154 to 1,397 s each on 16 vCPUs (AMD EPYC, Intel Xeon).", "search over the ions' shapes, conformers and spins, with the learned potential OrbMol-v2, 2 runs (13 to 14 atoms): 48 to 58 s each on 4 vCPUs (AMD EPYC, Intel Xeon).", "ωB97X-D3(BJ) relaxations of a cation, with its vibrations, and its single points in four functionals and with spin–orbit coupling, in PySCF, 3 runs (1 to 14 atoms): 4 to 447 s each on 4 vCPUs (AMD EPYC).", "ωB97X-D3(BJ) relaxations of an anion, in PySCF (14 atoms): 73 s on 4 vCPUs (AMD EPYC).", "ωB97X-D3(BJ) relaxations of an anion, with its vibrations, and its single points in four functionals and with spin–orbit coupling, in PySCF, 2 runs (1 to 13 atoms): 4 to 561 s each on 4 vCPUs (AMD EPYC).", "CCSD(T) in a quadruple-zeta basis, in PySCF, 3 runs (1 atoms): 4 s each on 4 vCPUs (AMD EPYC)."]}